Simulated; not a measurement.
{"formula": "Ti8Mo2Os", "space_group": "C2/m", "property": "electric field gradients and quadrupole couplings", "method": {"name": "r²SCAN", "program": "dft", "known_error": "These runs use's own PAW data, which differ from the ground state's."}, "notes": ["The gradients are for atoms at rest. Vzz is the tensor's principal value of largest size. A coupling is the size of eQVzz/h, for the isotope's tabulated quadrupole moment Q (Stone, IAEA, INDC(NDS)-0833, 2021). A site's number counts its element's sites in the structure's order.", "Spin–orbit coupling is left out, which can move the gradients at and beside Os. In our tests it moved some heavy elements' by next to nothing, and Bi's in Bi₂Se₃ by over half.", "We haven't compared a gradient at Os with measurement, so the known error doesn't cover it."], "caution": "Some of these results are doubtful; see the notes after them.", "values": {"sites": {"Ti1": {"Vzz_1e21_V_per_m2": -0.92, "asymmetry": 0.03, "isotope": "49Ti", "quadrupole_coupling_size_MHz": 5.52, "highest_NQR_line_MHz": 1.18}, "Ti2": {"Vzz_1e21_V_per_m2": -1.8, "asymmetry": 0.68, "isotope": "49Ti", "quadrupole_coupling_size_MHz": 10.8, "highest_NQR_line_MHz": 2.19}, "Ti3": {"Vzz_1e21_V_per_m2": -0.27, "asymmetry": 0.97, "isotope": "49Ti", "quadrupole_coupling_size_MHz": 1.63, "highest_NQR_line_MHz": 0.313}, "Ti4": {"Vzz_1e21_V_per_m2": -1.31, "asymmetry": 0.84, "isotope": "49Ti", "quadrupole_coupling_size_MHz": 7.8, "highest_NQR_line_MHz": 1.55}, "Mo": {"Vzz_1e21_V_per_m2": 11.7, "asymmetry": 0.19, "isotope": "95Mo", "quadrupole_coupling_size_MHz": 6.23, "highest_NQR_line_MHz": 1.86}, "Os": {"Vzz_1e21_V_per_m2": 8.28, "asymmetry": 0.59, "Vzz_axis": "at 27° to its shortest bond (to Ti)", "isotope": "189Os", "quadrupole_coupling_size_MHz": 172, "highest_NQR_line_MHz": 91.0}}}, "structure": {"cell": {"a": 14.939, "b": 4.569, "c": 5.215, "beta": 92.22}, "sites": [["Ti", "4i", 0.0852, 0, 0.4347], ["Ti", "4i", 0.177, 0, 0.9323], ["Ti", "4i", 0.3567, 0, 0.7675], ["Ti", "4i", 0.4546, 0, 0.2579], ["Mo", "4i", 0.2701, 0, 0.3511], ["Os", "2a", 0, 0, 0]], "relaxed_in": "r²SCAN", "starting_structure": "a calculated one from the Alexandria database"}, "ground_state": {"method": "r²SCAN", "program": "dft", "energy_above_hull_meV_per_atom": 26, "magnetic_order": "none"}, "notes_on_the_results": {"notes": ["By Löwdin's projections in the DFT code, Os's d orbitals hold 7.13 electrons, and dxy + dx²−y² − (dxz + dyz)/2 − dz² is +0.03, with z along the axis of Vzz. These counts move charge from anions to cations, so they compare only between sites with like neighbours, and to about 0.03 electron. A positive imbalance makes Vzz more positive, but uneven p orbitals, which aren't counted, often outweigh it.", "At Ti1, Ti2, Ti3, Ti4 and Mo, a coarser mesh of k-points may change the gradient by up to a quarter, or by 0.04 × 10²¹ V/m² where it is small.", "Where the asymmetry is near 1, Vzz's sign and axis say little."]}, "run_times": {"this_property": ["r²SCAN single point with electric field gradients (11 atoms, 1,152 k-points): 5.8 min on 4 vCPUs (Intel Xeon).", "r²SCAN single point with electric field gradients on a coarser k-mesh as a check (11 atoms, 540 k-points): 60 s on 4 vCPUs (Intel Xeon).", "r²SCAN single point (11 atoms, 540 k-points): 27 s on 16 vCPUs (Intel Xeon).", "Together these used 34 vCPU-minutes."]}}